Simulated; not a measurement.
{"formula": "Rb2LiYCl6", "space_group": "Fm-3m", "property": "orbital make-up of the electronic states", "method": {"name": "r²SCAN+rVV10, with Löwdin's projections of the states", "program": "our DFT code", "known_error": "In our tests on 61 crystals, our DFT code and VASP agreed within 0.05 eV on a centre and 1 point on a share nine times in ten, but another choice of orbitals often changes a share by 10 to 60% of itself, and typically moves a centre by 0.1 eV, or by 0.3 for an early metal's d and 0.7 for a metal's p."}, "notes": ["Our DFT code projects the states on free atoms' orbitals, made orthogonal by Löwdin's method, and our own script averages over energy, so counts and shares are approximate.", "A shell's centre is the mean energy of the middle 80% of its filled states, over all its element's atoms, and its marks are the means around their 10% and 90% points. Its count includes its share of the bonds, so a formally empty shell has one too.", "Energies are from the valence-band top, and states are counted down to −17 eV. A shell may have gaps between its marks, so its centre is a mean and needn't be a level. Weight in a distant band can pull a mark far out, and the centre too.", "The shares of the highest filled and the lowest empty state are means over any states that are degenerate with them. Those within 0.3 eV can differ, since a flatter band nearby can outweigh that state.", "The rest of the states lies in shells that aren't named, such as most elements' outer s, or in no orbital, as between the atoms. Most metals' empty p shells aren't projected on, so their neighbours' counts and shares take in part of that weight.", "The d shell of Y is wide enough to take in part of the neighbours' states, so its weight in the filled states can be too high.", "These states are calculated without spin–orbit coupling, which would split Rb 4p.", "The remaining notes are on the crystal's structure and ground state.", "The gap of a halide in r²SCAN+rVV10 is typically 25 to 35% too narrow, by our tests."], "values": {"filled_shells": {"Rb 4p": {"electrons_per_atom": 6.0, "centre_eV": -8.63, "lower_mark_eV": -8.7, "upper_mark_eV": -8.6}, "Y 4d": {"electrons_per_atom": 1.7, "centre_eV": null, "lower_mark_eV": null, "upper_mark_eV": -1.1}, "Cl 3p": {"electrons_per_atom": 5.6, "centre_eV": -1.21, "lower_mark_eV": -2.3, "upper_mark_eV": -0.3}}, "shares_within_0.3_eV_of_the_valence_band_top_percent": {"Cl 3p": 99, "the rest": 1}, "shares_within_0.3_eV_of_the_conduction_band_bottom_percent": {"Y 4d": 79, "Cl 3p": 10, "the rest": 11}, "shares_of_the_highest_filled_state_percent": {"Cl 3p": 100}, "shares_of_the_lowest_empty_state_percent": {"Y 4d": 76, "Cl 3p": 10, "the rest": 14}}, "structure": {"cell": {"a": 10.249}, "sites": [["Rb", "8c", 0.25, 0.25, 0.25], ["Li", "4a", 0, 0, 0], ["Y", "4b", 0.5, 0.5, 0.5], ["Cl", "24e", 0.2455, 0, 0]], "relaxed_in": "r²SCAN+rVV10", "starting_structure": "a calculated one from the Materials Project"}, "ground_state": {"method": "r²SCAN+rVV10", "program": "our DFT code", "energy_above_hull_meV_per_atom": 2, "magnetic_order": "none"}, "notes_on_the_results": {"notes": ["Part of Y 4d lies far down, among the s bands, which pull its lower mark down to −13.4 eV, and can pull its centre too, which comes out at −3.40 eV, so neither is given as a value.", "The highest energy at which Rb 4p holds most of the states is −8.55 eV, and the next band begins 5.35 eV above that."]}, "run_times": {"this_property": ["Our DFT code, r²SCAN+rVV10 single point with density of states (10 atoms, 5×5×5 k-mesh, 10×10×10 k-mesh for the density of states): 6 s on 16 vCPUs (AMD EPYC)."]}}